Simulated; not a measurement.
{"series": "Sb in the voids of amorphous W–N", "what_changes": "the share of N", "about": "These values are gathered from the members' own records, and the series may have further members that aren't given here. A pair of members is compared in the methods that have both. The methods disagree on it if two put it in opposite orders, each by more than any stated margin, and it's otherwise too close to tell if one is within that margin. Signs are counted likewise. A percentage is null where the mean size is within the margin. Agreement between methods doesn't show that they're right.", "quantities": [{"quantity": "the mean solution energy of an extra atom that was put into a void, against its element, in eV", "methods_and_checks": ["Plane-wave PAW DFT, on paths that a learned potential proposed, in cells of 100 to 120 atoms that learned potentials quenched. The other methods are single points on them, and PBEsol's and RPBE's are scaled to their own volumes. This missed its check. It rests on three loose measurements of Cu's activation energy, with a mark of 25% on average. The last probably includes the energy of solution, and our mean top over the element is 58% under it. We found no value that we could use for amorphous Ta–N, Ta–Si–N, Ti–Si–N, W–N or a carbide. In 32 scored cases in metallic glasses the same barrier was on average 53% off, and too low in all. So these single hops' barriers and rates shouldn't be taken for those of long-range diffusion. No solution energy was checked. Sites differ, so in nitrides and carbides a case's mean solution energy has a standard error of about 0.24 eV (34% of its typical size), and its mean barrier one of 0.23 eV (18%). In other hosts those are 0.16 eV (26%) and 0.18 eV (16%)."], "members": [{"member": "amorphous W₄N", "note": "In 4 of 6 places it took a host atom's site.", "r²SCAN": 1.63, "PBEsol": 1.35, "RPBE": 1.64}, {"member": "amorphous W₂N", "note": "Its record has doubts on 2 of 6 places.", "PBEsol": 0.13, "RPBE": 0.84}, {"member": "amorphous WN", "note": "Its record has doubts on 2 of 6 places.", "r²SCAN": 1.78, "PBEsol": 1.29, "RPBE": 2.02}]}, {"quantity": "the mean barrier of the lowest single hop that was found from where it came to rest, in eV", "methods_and_checks": ["Plane-wave PAW DFT, on paths that a learned potential proposed, in cells of 100 to 120 atoms that learned potentials quenched. The other methods are single points on them, and PBEsol's and RPBE's are scaled to their own volumes. This missed its check. It rests on three loose measurements of Cu's activation energy, with a mark of 25% on average. The last probably includes the energy of solution, and our mean top over the element is 58% under it. We found no value that we could use for amorphous Ta–N, Ta–Si–N, Ti–Si–N, W–N or a carbide. In 32 scored cases in metallic glasses the same barrier was on average 53% off, and too low in all. So these single hops' barriers and rates shouldn't be taken for those of long-range diffusion. No solution energy was checked. Sites differ, so in nitrides and carbides a case's mean solution energy has a standard error of about 0.24 eV (34% of its typical size), and its mean barrier one of 0.23 eV (18%). In other hosts those are 0.16 eV (26%) and 0.18 eV (16%)."], "members": [{"member": "amorphous W₄N", "note": "In 4 of 6 places it took a host atom's site.", "r²SCAN": 1.95, "PBEsol": 1.92, "RPBE": 1.83}, {"member": "amorphous W₂N", "note": "Its record has doubts on 2 of 6 places.", "r²SCAN": 2.62, "PBEsol": 2.69, "RPBE": 2.39}, {"member": "amorphous WN", "note": "Its record has doubts on 2 of 6 places.", "PBEsol": 2.26, "RPBE": 2.23}]}, {"quantity": "the mean energy at that hop's top, against the guest's element, in eV", "methods_and_checks": ["Plane-wave PAW DFT, on paths that a learned potential proposed, in cells of 100 to 120 atoms that learned potentials quenched. The other methods are single points on them, and PBEsol's and RPBE's are scaled to their own volumes. This missed its check. It rests on three loose measurements of Cu's activation energy, with a mark of 25% on average. The last probably includes the energy of solution, and our mean top over the element is 58% under it. We found no value that we could use for amorphous Ta–N, Ta–Si–N, Ti–Si–N, W–N or a carbide. In 32 scored cases in metallic glasses the same barrier was on average 53% off, and too low in all. So these single hops' barriers and rates shouldn't be taken for those of long-range diffusion. No solution energy was checked. Sites differ, so in nitrides and carbides a case's mean solution energy has a standard error of about 0.24 eV (34% of its typical size), and its mean barrier one of 0.23 eV (18%). In other hosts those are 0.16 eV (26%) and 0.18 eV (16%)."], "members": [{"member": "amorphous W₄N", "note": "In 4 of 6 places it took a host atom's site.", "r²SCAN": 3.58, "PBEsol": 3.28, "RPBE": 3.47}, {"member": "amorphous W₂N", "note": "Its record has doubts on 2 of 6 places.", "r²SCAN": 3.26, "PBEsol": 2.81, "RPBE": 3.24}, {"member": "amorphous WN", "note": "Its record has doubts on 2 of 6 places.", "r²SCAN": 4.14, "PBEsol": 3.55, "RPBE": 4.25}], "agreement": {"margin": 0.05, "all methods": {"on_each_member's_sign": {"agree": 3, "disagree": 0}, "on_each_pair's_order": {"agree": 3, "disagree": 0}}, "PBEsol against r²SCAN": {"on_each_member's_sign": {"agree": 3, "disagree": 0}, "on_each_pair's_order": {"agree": 3, "disagree": 0}, "mean_difference": -0.447, "mean_absolute_difference_as_percent_of_the_mean_size": 12.2, "mean_absolute_difference_in_changes_between_members_as_percent_of_their_mean_size": 33.0}, "RPBE against r²SCAN": {"on_each_member's_sign": {"agree": 3, "disagree": 0}, "on_each_pair's_order": {"agree": 3, "disagree": 0}, "mean_difference": -0.00667, "mean_absolute_difference_as_percent_of_the_mean_size": 2.2, "mean_absolute_difference_in_changes_between_members_as_percent_of_their_mean_size": 25.0}}}]}